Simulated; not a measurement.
{"formula": "BaPt2S4", "space_group": "P2_1/m", "property": "relaxed structure and formation energy", "method": {"name": "r²SCAN", "program": "our DFT code", "known_error": "On compounds other than oxides and halides in our tests, it missed measured formation enthalpies by 0.06 eV per atom and volumes by 1.6% on average. Its competing phases and elements may have used one too. Put on one zero, their energies agreed within 0.13 meV per atom in nine of ten, but about one magnetic run in fifty ended in another state."}, "notes": ["A learned potential took the relaxation's first steps, and DFT finished it. No distortion of lower symmetry was looked for, except any that an order of spins or orbitals brings, so the crystal may be unstable against one.", "The values with spin–orbit coupling rest on a further run, with no atom moved. All the others leave it out. In our tests on six compounds, our DFT code and VASP differed by 0.01 eV per atom on average in the coupling's effect on the formation energy.", "The hull is built from a list of measured and predicted phases of these elements, in the same method. Most of those were relaxed by a learned potential and then loosely by DFT, which in a few left the potential's cell as it was.", "In our tests the cohesive energies of 22 transition metals missed by 0.4 eV per atom on average, and a compound carries its elements' errors in proportion.", "A label such as Pt1 counts that element's sites, in the structure's order.", "The formation energy is relative to bcc Ba, fcc Pt and orthorhombic S₈.", "Our list of phases has no other structure of this formula, so none was compared.", "The gap in r²SCAN is typically 20 to 30% too narrow, by our tests."], "values": {"formation_energy_eV_per_atom": -1.044, "energy_above_hull_meV_per_atom": 0, "cohesive_energy_eV_per_atom": 4.65, "band_gap_eV": 1.42, "gap_is_direct": false, "least_direct_gap_eV": 1.58, "density_g_per_cm3": 6.87, "volume_Å3_per_atom": 22.65, "magnetic_order": "none", "formation_energy_with_spin_orbit_eV_per_atom": -1.026, "band_gap_with_spin_orbit_eV": 1.42, "least_direct_gap_with_spin_orbit_eV": 1.53, "dimensions_of_bonding": 3, "is_polar": false, "nearest_neighbours_Å": {"S–S": 2.09, "Pt–S": 2.33, "Ba–S": 3.18}, "neighbours": {"Ba": "9 S at 3.18 to 3.49 Å and 1 Pt at 3.43 Å [2 more S at 4.16 Å]", "Pt1": "4 S at 2.33 Å [PtS₄ square]", "Pt2": "5 S (4 at 2.33 and 1 at 3.21 Å) [PtS₄ square, angles 84 to 98°; 1 more S at 3.40 Å]", "S1": "1 S at 2.09 Å, 3 Pt (2 at 2.33 and 1 at 3.21 Å) and 1 Ba at 3.18 Å", "S2": "1 S at 2.09 Å and 4 Ba (1 at 3.40, 1 at 3.47 and 2 at 3.49 Å)", "S3": "3 Pt at 2.33 Å and 2 Ba at 3.27 and 3.43 Å"}, "shortest_distances_of_other_pairs_Å": {"Pt–Pt": 3.46}, "lowest_mixture_of_other_formulas": [{"formula": "PtS2", "space_group": "P-3m1", "share_of_atoms": 0.429, "formation_energy_eV_per_atom": -0.45, "structure_is_from": "the Materials Project"}, {"formula": "BaPt2S3", "space_group": "P4_12_12", "share_of_atoms": 0.429, "formation_energy_eV_per_atom": -1.177, "structure_is_from": "the Materials Project"}, {"formula": "BaS", "space_group": "Fm-3m", "share_of_atoms": 0.143, "formation_energy_eV_per_atom": -2.428, "structure_is_from": "the Materials Project"}], "energy_above_that_mixture_meV_per_atom": 0}, "structure": {"cell": {"a": 6.868, "b": 6.919, "c": 7.087, "beta": 109.72}, "sites": [["Ba", "2e", 0.2799, 0.25, 0.4939], ["Pt", "2a", 0, 0, 0], ["Pt", "2e", 0.5094, 0.25, 0.005], ["S", "2e", 0.0162, 0.25, 0.7861], ["S", "2e", 0.7877, 0.25, 0.5028], ["S", "4f", 0.3605, 0.0037, 0.1334]], "relaxed_in": "r²SCAN", "before_relaxation": {"source": "a guess, made by putting other elements into another crystal's structure, and relaxing or resizing it with learned potentials", "space_group": "P2_1/m", "cell": {"a": 6.75, "b": 6.854, "c": 7.215, "beta": 110.18}, "sites": [["Ba", "2e", 0.2765, 0.25, 0.4891], ["Pt", "2a", 0, 0, 0], ["Pt", "2e", 0.5121, 0.25, 0.0061], ["S", "2e", 0.0253, 0.25, 0.7915], ["S", "2e", 0.7905, 0.25, 0.5113], ["S", "4f", 0.3686, 0.0038, 0.1424]]}}, "notes_on_the_results": {"notes": ["Through its 9 S, Ba shares faces with 2 Ba and 1 Pt, edges with 2 Ba and 1 Pt, and corners with 4 Ba and 10 Pt. Through its 4 S, Pt1 shares edges with 2 Pt, and corners with 6 Ba and 4 Pt (Pt–S–Pt 96 to 109°). Through its 5 S, Pt2 shares a face with 1 Ba, edges with 1 Ba and 4 Pt, and corners with 4 Ba and 2 Pt (Pt–S–Pt 109°).", "The relaxed crystal is itself among the listed phases, one built by analogy with a form of BaPd₂S₄.", "No moments survive from a start with parallel spins.", "The band gap is indirect, from a point near k = (0.26, 0.31, 0.14) to the zone-boundary point k = (0.5, 0, −0.5). The least direct gap lies at a point near k = (0.47, 0, −0.35). Here k is in the reciprocal axes of the conventional cell."]}, "run_times": {"relaxation_and_ground_state": ["The learned potential PET-MAD, first guess at the structure, which DFT may not use (14 atoms): 11 s on 4 vCPUs (AMD EPYC).", "Our DFT code, r²SCAN single point, 2 runs (14 atoms): 10 s (3×3×3 k-mesh) and 17 s (36 k-points, spin-polarised) on 4 vCPUs (AMD EPYC).", "Our DFT code, r²SCAN single point (14 atoms, 150 k-points): 11 s on 16 vCPUs (AMD EPYC).", "Our DFT code, r²SCAN relaxation (14 atoms, 36 k-points, 7 steps): 11 s on 16 vCPUs (AMD EPYC).", "Our DFT code, r²SCAN single point with band energies, 3 runs (14 atoms, 36 k-points): from 8 s (bands at 41 k-points) to 12 s (bands at 90 k-points) on 16 vCPUs (AMD EPYC), summing to 31 s.", "Our DFT code, r²SCAN+SOC single point with band energies (14 atoms, 3×3×3 k-mesh, bands at 15 k-points): 15 s on 16 vCPUs (AMD EPYC).", "Together these used 21 vCPU-minutes."]}}